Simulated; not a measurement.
{"material": "amorphous Al₀.₆La₀.₄O₁.₅ on Ge", "family": "amorphous insulators on silicon, germanium and other cubic channels", "design": {"channel": "Ge", "host": "Al", "guest": "La", "share": 0.4, "nitrogen": 0}, "what": "one cell of amorphous Al₀.₆La₀.₄O₁.₅", "formula": "Al25La17O63", "method": "Quenched from the melt with the learned potential PET-MAD, which also gave the vibrations, and relaxed with its cell in r²SCAN (our DFT code). The gap with vibrations is from one snapshot, so its difference from the gap at rest is noisy. A gap is at Γ. It passes over one filled level for every 20 anions, and up to as many empty ones that are spread over fewer than ten atoms. The optical permittivity is from r²SCAN in VASP.", "check_against_measurements": {"summary": "This method failed its check, against internal photoemission from one group on 12 channels and photoemission from seven groups on silicon. Between channels, a change in the insulator's conduction edge over the channel's valence edge was 0.68 eV off (root mean square), where 0.5 was allowed and predicting no change gives 0.70. A change of insulator was 0.69 eV off for electrons, against 0.64, and 0.87 for holes, against 0.92. Without silica, both were about twice as far off as predicting no change. Against internal photoemission, the conduction edges of insulators other than silica lay 0.5 eV too low on silicon, on average, and 0.5 eV too high on germanium. Barriers for holes were 0.7 eV too high on average, and Al₂O₃'s and HfO₂'s on silicon 0.9 to 2.3 eV too high. Nine of the alloy channels weren't compared, SiGe among them. The channel's gap, which the barrier for electrons subtracts, is unchecked, as are the density, the permittivity and the bonds.", "properties": {}}, "caveats": ["By our own rule, a cell is partly crystallised if its cations' strongest Bragg peak is over half a perfect crystal's. Glassy ones have 0.15 to 0.4 of it, and some lie between.", "The hybrid's gaps of these glasses can miss those of real films by about 2 eV either way. Silica's is 9.9 eV against a measured 8.9 (Afanas'ev and Stesmans, 2000)."], "quench_ps": 13.8, "partly_crystallised": false, "density_g_cm3": 4.376, "optical_permittivity_zz": 3.227, "gap_ev": {"r2scan": 4.285, "hse06": 5.285, "dielectric_dependent_pbe0": 6.564, "dielectric_dependent_pbe0_with_vibrations": 6.291}, "cations": {"Al": {"anions_around": 4.16, "median_bond_angstrom": 1.768}, "La": {"anions_around": 6.824, "median_bond_angstrom": 2.494}}, "largest_force_left_ev_angstrom": 0.045, "structure_from_learned_potential": {"lattice_angstrom": [[11.504, 0.0, 0.0], [0.0, 11.504, 0.0], [0.0, 0.0, 11.504]], "sites_fractional": [["O", 0.3812, 0.0307, 0.8385], ["O", 0.4535, 0.4919, 0.4979], ["O", 0.4907, 0.9532, 0.213], ["O", 0.9478, 0.9677, 0.2492], ["O", 0.7991, 0.5144, 0.859], ["O", 0.1713, 0.3898, 0.0176], ["La", 0.1662, 0.0355, 0.558], ["La", 0.4523, 0.2865, 0.5422], ["Al", 0.805, 0.6507, 0.7947], ["O", 0.6647, 0.339, 0.5047], ["Al", 0.5647, 0.2689, 0.0525], ["O", 0.3635, 0.424, 0.8578], ["O", 0.2704, 0.9003, 0.6564], ["La", 0.589, 0.0426, 0.8339], ["La", 0.3758, 0.8128, 0.5052], ["O", 0.7391, 0.9415, 0.153], ["Al", 0.1694, 0.4131, 0.484], ["La", 0.7534, 0.3621, 0.7025], ["O", 0.6797, 0.7379, 0.817], ["O", 0.1739, 0.443, 0.6306], ["Al", 0.357, 0.541, 0.3856], ["Al", 0.5973, 0.9773, 0.1068], ["Al", 0.4605, 0.5363, 0.9409], ["O", 0.0538, 0.6474, 0.5707], ["O", 0.3229, 0.6443, 0.6162], ["O", 0.5463, 0.4426, 0.6966], ["Al", 0.8986, 0.0548, 0.3681], ["O", 0.1508, 0.2023, 0.2342], ["O", 0.1426, 0.0056, 0.0436], ["O", 0.9286, 0.442, 0.6737], ["Al", 0.6435, 0.7421, 0.9664], ["O", 0.3493, 0.4915, 0.2403], ["O", 0.2935, 0.8098, 0.8814], ["O", 0.4236, 0.6781, 0.3635], ["La", 0.1012, 0.8888, 0.8908], ["O", 0.2376, 0.7543, 0.1807], ["Al", 0.3316, 0.159, 0.7773], ["O", 0.5625, 0.4047, 0.9453], ["O", 0.9796, 0.009, 0.4865], ["Al", 0.4946, 0.3633, 0.8138], ["O", 0.7107, 0.9071, 0.6331], ["O", 0.539, 0.938, 0.4535], ["O", 0.3322, 0.5992, 0.0061], ["La", 0.821, 0.7629, 0.2542], ["Al", 0.932, 0.4812, 0.3281], ["Al", 0.8154, 0.2123, 0.9498], ["Al", 0.1853, 0.5911, 0.6517], ["O", 0.0047, 0.5992, 0.0222], ["O", 0.3136, 0.9895, 0.3838], ["O", 0.1688, 0.6197, 0.801], ["La", 0.703, 0.2534, 0.3229], ["O", 0.0032, 0.6293, 0.3073], ["Al", 0.3612, 0.8952, 0.7768], ["La", 0.4342, 0.7195, 0.1702], ["O", 0.5633, 0.6811, 0.594], ["O", 0.5004, 0.873, 0.725], ["O", 0.01, 0.408, 0.2084], ["O", 0.5609, 0.6244, 0.019], ["O", 0.8879, 0.0908, 0.0131], ["O", 0.8573, 0.5399, 0.4527], ["O", 0.7503, 0.0584, 0.4104], ["O", 0.9546, 0.8484, 0.0546], ["Al", 0.6195, 0.7905, 0.6842], ["Al", 0.3001, 0.66, 0.8665], ["O", 0.2994, 0.1669, 0.6306], ["O", 0.2883, 0.3365, 0.4291], ["O", 0.1489, 0.8158, 0.4257], ["O", 0.7273, 0.2857, 0.0492], ["La", 0.0808, 0.1925, 0.0332], ["O", 0.9246, 0.7385, 0.8389], ["Al", 0.2923, 0.3296, 0.951], ["La", 0.3567, 0.2853, 0.2396], ["O", 0.7783, 0.8202, 0.4326], ["La", 0.6517, 0.5632, 0.4294], ["O", 0.6568, 0.6507, 0.2523], ["O", 0.563, 0.3352, 0.1927], ["O", 0.9393, 0.2948, 0.9138], ["La", 0.9193, 0.8544, 0.6096], ["La", 0.1662, 0.9283, 0.238], ["O", 0.4897, 0.1711, 0.3651], ["O", 0.2272, 0.2184, 0.8695], ["Al", 0.9178, 0.7168, 0.9902], ["O", 0.0361, 0.3763, 0.4203], ["Al", 0.9216, 0.5624, 0.5844], ["O", 0.7879, 0.4413, 0.2735], ["O", 0.9127, 0.1966, 0.313], ["O", 0.0418, 0.9613, 0.7194], ["O", 0.7742, 0.6996, 0.0366], ["O", 0.8181, 0.6584, 0.6447], ["Al", 0.4613, 0.0204, 0.349], ["Al", 0.6883, 0.9366, 0.478], ["La", 0.1591, 0.5548, 0.1494], ["Al", 0.1017, 0.6741, 0.4189], ["O", 0.4407, 0.6203, 0.8069], ["Al", 0.4616, 0.5748, 0.6506], ["La", 0.7213, 0.4887, 0.0874], ["O", 0.2044, 0.5571, 0.4168], ["O", 0.578, 0.8757, 0.9915], ["O", 0.5819, 0.1109, 0.0304], ["La", 0.0244, 0.4641, 0.8607], ["Al", 0.8816, 0.9748, 0.1085], ["O", 0.4007, 0.2679, 0.0386], ["Al", 0.0366, 0.283, 0.2945], ["O", 0.7335, 0.1926, 0.8189], ["O", 0.4794, 0.2215, 0.7682]]}, "structure_after_r2scan": {"lattice_angstrom": [[11.226, 0.17, -0.188], [0.17, 11.565, 0.118], [-0.188, 0.118, 11.828]], "sites_fractional": [["O", 0.3388, 0.0341, 0.8237], ["O", 0.5185, 0.4428, 0.426], ["O", 0.4864, 0.9727, 0.2126], ["O", 0.9478, 0.9853, 0.2432], ["O", 0.8174, 0.5262, 0.8603], ["O", 0.1689, 0.393, 0.032], ["La", 0.171, 0.0338, 0.5466], ["La", 0.445, 0.292, 0.5569], ["Al", 0.8183, 0.6609, 0.7923], ["O", 0.6581, 0.2703, 0.5651], ["Al", 0.5681, 0.2652, 0.063], ["O", 0.3578, 0.4382, 0.8757], ["O", 0.293, 0.8932, 0.6256], ["La", 0.5672, 0.0568, 0.8425], ["La", 0.3593, 0.7836, 0.4794], ["O", 0.7428, 0.9474, 0.1384], ["Al", 0.1824, 0.4195, 0.4658], ["La", 0.7566, 0.351, 0.7099], ["O", 0.6842, 0.7412, 0.8183], ["O", 0.2088, 0.4237, 0.6101], ["Al", 0.3815, 0.5031, 0.3597], ["Al", 0.5927, 0.9789, 0.107], ["Al", 0.4621, 0.5412, 0.9583], ["O", 0.0626, 0.6166, 0.5587], ["O", 0.3362, 0.6236, 0.6156], ["O", 0.5336, 0.4478, 0.7039], ["Al", 0.8905, 0.0519, 0.3658], ["O", 0.1302, 0.211, 0.2442], ["O", 0.154, 0.0215, 0.0554], ["O", 0.9411, 0.4267, 0.6784], ["Al", 0.6433, 0.7424, 0.9653], ["O", 0.3474, 0.4669, 0.2182], ["O", 0.2713, 0.8118, 0.8538], ["O", 0.4379, 0.6472, 0.3515], ["La", 0.0987, 0.9255, 0.8918], ["O", 0.2394, 0.7548, 0.1942], ["Al", 0.3025, 0.1742, 0.7743], ["O", 0.5653, 0.4059, 0.9521], ["O", 0.9782, 0.9978, 0.4784], ["Al", 0.4866, 0.3714, 0.8246], ["O", 0.7182, 0.897, 0.6222], ["O", 0.5355, 0.9051, 0.4468], ["O", 0.3271, 0.6155, 0.008], ["La", 0.8185, 0.7664, 0.2397], ["Al", 0.9143, 0.5, 0.3231], ["Al", 0.8098, 0.2104, 0.9564], ["Al", 0.1985, 0.5663, 0.6473], ["O", 0.0056, 0.5969, 0.0226], ["O", 0.3073, 0.9803, 0.376], ["O", 0.1748, 0.5992, 0.7885], ["La", 0.6773, 0.2464, 0.3697], ["O", 0.0033, 0.6274, 0.3097], ["Al", 0.3525, 0.8988, 0.7611], ["La", 0.4482, 0.7391, 0.1643], ["O", 0.5628, 0.6893, 0.6092], ["O", 0.5069, 0.8883, 0.7471], ["O", 0.9457, 0.3988, 0.2089], ["O", 0.5711, 0.6235, 0.0278], ["O", 0.8985, 0.0885, 0.0034], ["O", 0.8432, 0.5052, 0.4588], ["O", 0.7385, 0.0381, 0.3982], ["O", 0.9699, 0.853, 0.0585], ["Al", 0.6195, 0.8044, 0.6898], ["Al", 0.2922, 0.6627, 0.8657], ["O", 0.2784, 0.1768, 0.6288], ["O", 0.3077, 0.3526, 0.4112], ["O", 0.1426, 0.8042, 0.4315], ["O", 0.7292, 0.2813, 0.0586], ["La", 0.0776, 0.205, 0.0504], ["O", 0.9339, 0.753, 0.8416], ["Al", 0.2896, 0.3363, 0.96], ["La", 0.3583, 0.2611, 0.2405], ["O", 0.7895, 0.7993, 0.4334], ["La", 0.6454, 0.6113, 0.4126], ["O", 0.6264, 0.7406, 0.2571], ["O", 0.5618, 0.2875, 0.2097], ["O", 0.9239, 0.3096, 0.9325], ["La", 0.9357, 0.8418, 0.5997], ["La", 0.1601, 0.9272, 0.2366], ["O", 0.4818, 0.1554, 0.3931], ["O", 0.2096, 0.2425, 0.8707], ["Al", 0.9289, 0.7265, 0.9886], ["O", 0.045, 0.392, 0.4038], ["Al", 0.9236, 0.541, 0.5813], ["O", 0.7796, 0.5557, 0.2506], ["O", 0.8937, 0.2023, 0.3438], ["O", 0.057, 0.9607, 0.7075], ["O", 0.7834, 0.7089, 0.032], ["O", 0.839, 0.6504, 0.6476], ["Al", 0.4608, 0.009, 0.3558], ["Al", 0.69, 0.914, 0.4708], ["La", 0.1703, 0.5638, 0.1542], ["Al", 0.1063, 0.6622, 0.4166], ["O", 0.445, 0.6319, 0.8259], ["Al", 0.4741, 0.5934, 0.6857], ["La", 0.7796, 0.4793, 0.0633], ["O", 0.2251, 0.5587, 0.4022], ["O", 0.5647, 0.8697, 0.0033], ["O", 0.5799, 0.1102, 0.0263], ["La", 0.032, 0.4619, 0.8631], ["Al", 0.8864, 0.9785, 0.1035], ["O", 0.4011, 0.2671, 0.0427], ["Al", 0.0101, 0.2883, 0.3008], ["O", 0.7242, 0.1927, 0.8311], ["O", 0.4529, 0.2334, 0.7805]]}, "run_times": ["r²SCAN and HSE06 on the channel's crystal in our DFT code (8 atoms): 44 s on 16 vCPUs (Intel Xeon).", "melt, quench and vibrations of the glass with PET-MAD, 6 runs (105 atoms): 1,071 to 1,302 s each on 4 vCPUs (Intel Xeon).", "r²SCAN relaxation of the glass in our DFT code, 6 runs (105 atoms): 210 to 512 s each on 16 vCPUs (AMD EPYC, Intel Xeon).", "levels of the glass in our DFT code, once with HSE06 and twice with dielectric-dependent PBE0, 6 runs (105 atoms): 208 to 375 s each on 16 vCPUs (AMD EPYC).", "melt and quench of the insulator on the channel with PET-MAD, 10 runs (234 atoms): 540 to 1,169 s each on 16 vCPUs (AMD EPYC, Intel Xeon).", "r²SCAN relaxation of the stack in our DFT code, 10 runs (234 atoms): 263 to 617 s each on 16 vCPUs (AMD EPYC, Intel Xeon)."]}